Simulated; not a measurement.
{"material": "amorphous SiO₂/largely crystalline HfO₂ with an oxide layer of 50% Ba and 50% Bi", "family": "dipole layers between amorphous silica and largely crystalline hafnia", "design": {"dopant": "Ba", "codopant": "Bi", "share": 50}, "added_cations_1e14_per_cm2": {"Ba": 3.63, "Bi": 3.63}, "method": "Learned potentials made this structure. NEP89 quenched the two films, and PET-MAD relaxed them, and then, with every mass set to 25 u, melted the middle of the stack at 5000 K, held it at 3200 K for 4.5 ps, cooled it to 1400 K in 9 ps and then to 100 K, and relaxed it. r²SCAN at 500 eV (PAW, Γ point, dipole correction) then relaxed it for up to 12 steps, towards 0.12 eV/Å. Atoms tagged 0 stayed where the potentials put them, and those tagged 2 moved as one body. The undoped stacks' and crystalline oxides' values were calculated beforehand in the DFT code, with the same PAW files. A threshold shift is the vacuum step of a blank, which is the same stack with a layer of HfO₂, less this stack's.", "check_against_measurements": "This method missed its check: for six elements, differences between mean shifts were 0.32 V off, where 0.25 was allowed and predicting no change gives 0.44. That supports a large change's direction, and not its size. The other quantities are unchecked. No measured shift was compared for Ba. No measured shift was compared for Bi.", "limits": "There is no silicon channel, gate metal or fixed charge, and the layer was put at the interface by hand. The potentials have no explicit long-range electrostatics. PET-MAD's energies favour large dipoles more than r²SCAN's do, so it probably exaggerates differences between layers. The slab's free faces can set its gap. The melt's height is fixed by an assumed volume for each oxide, which the added thickness mostly repeats.", "note": "This is one small glass. Its step scatters from glass to glass by 0.6 to 1.2 V, depending on the layer, so only the mean of many is a prediction. A state's shares are as the DFT code divides it among the atoms, and another division would give other shares.", "zero_of_the_shifts": "The blank only adds HfO₂ to HfO₂, which should shift nothing, yet its vacuum step lies 0.26 ± 0.05 V from that of the stack with no layer, for an unknown cause. So the zero of these shifts is unsure by about that much, and those from the blank were mostly more negative than the measured ones.", "threshold_shift_of_all_cells_V": {"mean": -1.156, "standard_error": 0.077, "cells": 127, "mean_from_the_stack_with_no_layer": -0.893}, "r2SCAN": {"vacuum_step_hafnia_less_silica_eV": -0.681, "slab_gap_eV": 3.57, "highest_filled_state_shares": {"Si": 0.01, "O": 0.8, "Hf": 0.03, "Ba": 0.0, "Bi": 0.15}, "lowest_empty_state_shares": {"Si": 0.03, "O": 0.45, "Hf": 0.02, "Ba": 0.02, "Bi": 0.47}, "threshold_shift_V": -1.251, "largest_force_left_eV_per_angstrom": 0.091, "dopants": {"Ba": {"effective_coordination_number": 5.74, "oxygen_bond_angstrom": 2.737, "share_of_its_oxygens_on_Si": 0.17, "share_of_its_oxygens_on_Hf": 0.72}, "Bi": {"effective_coordination_number": 3.71, "oxygen_bond_angstrom": 2.184, "share_of_its_oxygens_on_Si": 0.31, "share_of_its_oxygens_on_Hf": 0.54}}, "Si_O_Si_bridges": 46, "oxygens_on_one_Si": 4, "O_O_bonds": 0}, "structure_from_the_learned_potentials": {"cell_angstrom": [10.5, 10.5, 30.0], "elements": "Si O O O O Si Si O O O Si O Si O O Si Si O Si Si O O O O O O O Si O O Si O O O O O O O Si O Si Si O O Si O Si O O O O Si O O O O Si O O O Si O O Si O O Si O O Si Si Si O Hf Hf O O O O O O O O Hf O Hf O O O O O Hf O Hf O Hf O O O O O Hf Hf O O Hf Hf O O O O O Hf Hf O O O O Hf Hf O O O O Hf Hf O O O O Hf Hf O O Hf Hf O Hf Hf O O O Hf O Ba O O O Bi O O O O O O Ba O Bi Bi Ba Bi Ba", "tags": "000001011011011100101010101100101100001101100101011011011110000110100100221222121111112221212121122121112212111222111122122112111222222112212211111111111111111111", "positions_angstrom": [[2.89, 8.423, 6.012], [7.888, 6.806, 6.36], [8.286, 2.009, 7.338], [9.665, 8.575, 5.864], [4.387, 8.602, 5.436], [10.489, 3.243, 12.803], [6.776, 9.222, 8.893], [4.229, 3.297, 10.061], [8.972, 3.507, 13.375], [8.072, 8.752, 8.029], [9.366, 10.31, 12.706], [0.141, 5.728, 10.49], [1.938, 3.24, 7.079], [7.317, 10.479, 9.742], [8.45, 6.122, 13.136], [9.063, 5.748, 10.139], [1.843, 8.073, 8.553], [3.144, 2.26, 6.599], [8.227, 7.484, 12.256], [1.388, 6.0, 6.554], [6.28, 2.041, 10.787], [4.971, 0.527, 5.847], [2.287, 9.404, 12.672], [1.742, 9.541, 5.654], [8.241, 4.63, 11.012], [8.966, 5.626, 8.548], [8.49, 7.163, 10.686], [7.956, 4.597, 12.63], [0.643, 9.047, 8.012], [0.4, 2.81, 6.775], [0.317, 1.448, 10.434], [2.182, 4.626, 6.316], [4.172, 7.825, 11.694], [6.514, 4.282, 13.166], [7.006, 9.18, 5.601], [5.868, 2.868, 6.291], [1.496, 6.551, 8.085], [10.315, 5.756, 6.256], [2.582, 8.223, 11.676], [6.09, 8.197, 9.941], [8.16, 8.385, 6.435], [6.786, 0.566, 11.159], [7.921, 0.504, 12.284], [10.125, 0.452, 6.384], [8.85, 5.644, 6.925], [1.965, 1.744, 10.494], [0.329, 9.528, 6.474], [2.104, 8.32, 10.11], [4.987, 1.571, 8.35], [10.29, 2.786, 11.232], [1.889, 6.819, 12.2], [9.874, 1.693, 7.356], [10.368, 0.234, 11.43], [5.521, 10.138, 11.642], [2.157, 7.042, 5.576], [6.682, 7.938, 12.496], [5.582, 8.509, 11.446], [2.333, 4.411, 11.102], [9.227, 8.667, 12.66], [5.635, 9.435, 7.766], [4.702, 1.822, 6.758], [6.578, 3.609, 8.652], [3.113, 8.473, 7.629], [1.242, 5.468, 11.622], [9.618, 0.14, 14.24], [1.97, 3.516, 8.664], [2.628, 3.203, 10.081], [10.328, 1.296, 8.841], [8.047, 4.34, 6.461], [5.556, 2.629, 9.463], [7.188, 3.207, 7.183], [5.518, 9.542, 6.153], [3.426, 2.149, 22.736], [10.425, 0.678, 24.129], [1.639, 7.347, 19.248], [6.921, 2.148, 22.74], [5.17, 4.636, 24.506], [5.176, 7.077, 24.557], [5.178, 9.306, 20.831], [5.177, 9.885, 24.502], [10.434, 8.537, 18.961], [8.541, 5.927, 20.208], [8.698, 8.729, 20.921], [3.322, 10.015, 20.384], [0.593, 4.759, 12.912], [10.413, 4.662, 20.385], [10.422, 4.676, 22.549], [10.42, 7.4, 22.744], [10.431, 9.928, 22.545], [0.978, 0.539, 17.841], [1.678, 9.883, 24.5], [2.845, 9.922, 17.147], [3.423, 4.677, 22.55], [3.476, 4.824, 20.341], [10.423, 2.151, 22.743], [6.775, 4.728, 20.425], [1.711, 8.701, 20.912], [3.424, 7.398, 22.746], [8.671, 4.636, 24.504], [8.619, 3.466, 20.902], [6.928, 7.396, 22.737], [1.68, 4.962, 17.142], [8.713, 7.451, 18.944], [1.71, 5.992, 20.731], [1.678, 1.824, 24.552], [3.426, 0.678, 24.127], [1.712, 2.15, 19.045], [8.67, 7.08, 24.564], [7.205, 8.819, 18.798], [8.532, 1.729, 17.097], [8.951, 0.69, 20.2], [3.43, 9.922, 22.545], [6.924, 5.93, 24.133], [8.672, 3.266, 23.031], [5.144, 3.542, 20.938], [0.258, 5.823, 18.626], [6.645, 1.093, 19.201], [7.141, 3.852, 18.649], [6.922, 0.68, 24.131], [8.673, 8.516, 23.028], [1.544, 0.726, 20.535], [1.671, 4.632, 24.505], [8.678, 9.889, 24.497], [3.422, 0.784, 18.762], [8.369, 2.256, 19.017], [1.673, 8.514, 23.028], [10.333, 3.113, 19.002], [4.173, 2.475, 14.678], [4.71, 9.751, 16.57], [5.171, 1.829, 24.559], [5.173, 3.268, 23.031], [5.176, 8.514, 23.03], [1.667, 7.075, 24.558], [6.924, 9.926, 22.548], [10.419, 5.928, 24.134], [7.039, 10.031, 20.36], [1.626, 3.447, 20.852], [1.674, 3.266, 23.029], [3.421, 5.928, 24.136], [2.928, 5.987, 18.457], [8.672, 1.829, 24.558], [6.925, 4.674, 22.549], [10.449, 9.951, 20.464], [1.568, 3.013, 16.937], [5.065, 2.46, 17.432], [3.188, 3.539, 18.824], [5.222, 5.918, 19.97], [2.166, 0.37, 15.411], [4.578, 4.505, 14.247], [0.208, 5.663, 15.959], [5.591, 4.765, 16.018], [0.953, 2.274, 13.646], [1.86, 8.141, 16.797], [8.013, 6.965, 17.203], [3.187, 8.698, 18.882], [7.343, 9.948, 16.408], [2.811, 5.731, 15.61], [2.862, 1.071, 13.561], [0.216, 1.459, 15.985], [5.115, 7.045, 17.553], [1.325, 7.16, 15.0], [8.226, 4.738, 16.101]]}, "structure_after_r2SCAN": {"cell_angstrom": [10.5, 10.5, 30.0], "elements": "Si O O O O Si Si O O O Si O Si O O Si Si O Si Si O O O O O O O Si O O Si O O O O O O O Si O Si Si O O Si O Si O O O O Si O O O O Si O O O Si O O Si O O Si O O Si Si Si O Hf Hf O O O O O O O O Hf O Hf O O O O O Hf O Hf O Hf O O O O O Hf Hf O O Hf Hf O O O O O Hf Hf O O O O Hf Hf O O O O Hf Hf O O O O Hf Hf O O Hf Hf O Hf Hf O O O Hf O Ba O O O Bi O O O O O O Ba O Bi Bi Ba Bi Ba", "tags": "000001011011011100101010101100101100001101100101011011011110000110100100221222121111112221212121122121112212111222111122122112111222222112212211111111111111111111", "positions_angstrom": [[2.89, 8.423, 6.012], [7.888, 6.806, 6.36], [8.286, 2.009, 7.338], [9.665, 8.575, 5.864], [4.387, 8.602, 5.436], [10.337, 3.297, 12.657], [6.776, 9.222, 8.893], [4.209, 3.29, 10.067], [8.826, 3.504, 13.254], [8.072, 8.752, 8.029], [9.34, 10.302, 12.671], [0.125, 5.8, 10.439], [1.938, 3.24, 7.079], [7.303, 10.491, 9.728], [8.358, 6.132, 13.082], [9.04, 5.792, 10.125], [1.843, 8.073, 8.553], [3.144, 2.26, 6.599], [8.18, 7.506, 12.224], [1.388, 6.0, 6.554], [6.285, 2.067, 10.779], [4.971, 0.527, 5.847], [2.186, 9.384, 12.674], [1.742, 9.541, 5.654], [8.188, 4.671, 10.946], [8.966, 5.626, 8.548], [8.443, 7.201, 10.651], [7.828, 4.627, 12.545], [0.643, 9.047, 8.012], [0.4, 2.81, 6.775], [0.28, 1.469, 10.417], [2.182, 4.626, 6.316], [4.142, 7.865, 11.704], [6.365, 4.367, 13.037], [7.006, 9.18, 5.601], [5.868, 2.868, 6.291], [1.496, 6.551, 8.085], [10.315, 5.756, 6.256], [2.547, 8.233, 11.673], [6.061, 8.212, 9.934], [8.16, 8.385, 6.435], [6.765, 0.582, 11.139], [7.892, 0.495, 12.266], [10.125, 0.452, 6.384], [8.85, 5.644, 6.925], [1.929, 1.757, 10.51], [0.329, 9.528, 6.474], [2.104, 8.337, 10.1], [4.987, 1.571, 8.35], [10.183, 2.837, 11.084], [1.888, 6.805, 12.161], [9.874, 1.693, 7.356], [10.33, 0.259, 11.406], [5.482, 10.176, 11.605], [2.157, 7.042, 5.576], [6.651, 7.998, 12.483], [5.544, 8.547, 11.431], [2.287, 4.405, 11.102], [9.214, 8.662, 12.614], [5.635, 9.435, 7.766], [4.702, 1.822, 6.758], [6.578, 3.609, 8.652], [3.113, 8.473, 7.629], [1.197, 5.486, 11.579], [9.582, 0.106, 14.204], [1.97, 3.516, 8.664], [2.607, 3.203, 10.088], [10.328, 1.296, 8.841], [8.047, 4.34, 6.461], [5.546, 2.641, 9.461], [7.188, 3.207, 7.183], [5.518, 9.542, 6.153], [3.064, 2.416, 22.406], [10.063, 0.946, 23.8], [1.293, 7.618, 18.925], [6.559, 2.416, 22.411], [4.808, 4.903, 24.176], [4.814, 7.344, 24.227], [4.826, 9.562, 20.519], [4.815, 10.153, 24.172], [10.084, 8.804, 18.626], [8.182, 6.172, 19.871], [8.355, 8.976, 20.584], [2.974, 10.278, 20.091], [0.44, 4.801, 12.813], [10.061, 4.926, 20.055], [10.06, 4.944, 22.219], [10.058, 7.667, 22.414], [10.069, 10.195, 22.215], [0.602, 0.762, 17.604], [1.316, 10.15, 24.17], [2.56, 10.15, 16.903], [3.061, 4.944, 22.221], [3.131, 5.118, 20.031], [10.061, 2.418, 22.413], [6.422, 4.981, 20.111], [1.346, 8.969, 20.584], [3.062, 7.665, 22.417], [8.309, 4.903, 24.175], [8.26, 3.717, 20.572], [6.566, 7.663, 22.408], [1.434, 5.174, 16.867], [8.385, 7.704, 18.626], [1.347, 6.264, 20.424], [1.316, 2.092, 24.223], [3.064, 0.946, 23.798], [1.382, 2.42, 18.767], [8.308, 7.348, 24.234], [6.842, 9.04, 18.486], [8.19, 1.965, 16.807], [8.587, 0.94, 19.905], [3.068, 10.19, 22.216], [6.562, 6.197, 23.803], [8.31, 3.533, 22.702], [4.78, 3.804, 20.601], [-0.084, 6.082, 18.324], [6.299, 1.318, 18.869], [6.787, 4.084, 18.34], [6.561, 0.948, 23.802], [8.311, 8.783, 22.699], [1.202, 0.993, 20.242], [1.309, 4.9, 24.175], [8.316, 10.156, 24.167], [3.085, 1.052, 18.462], [8.018, 2.492, 18.725], [1.311, 8.781, 22.699], [9.99, 3.369, 18.673], [3.936, 2.727, 14.453], [4.39, 9.95, 16.269], [4.809, 2.096, 24.229], [4.811, 3.536, 22.701], [4.815, 8.781, 22.7], [1.305, 7.342, 24.229], [6.562, 10.193, 22.218], [10.057, 6.196, 23.805], [6.688, 10.261, 20.038], [1.279, 3.712, 20.524], [1.312, 3.534, 22.699], [3.059, 6.195, 23.806], [2.62, 6.264, 18.186], [8.31, 2.096, 24.228], [6.563, 4.941, 22.22], [10.104, 10.22, 20.133], [1.3, 3.224, 16.646], [4.746, 2.72, 17.167], [2.832, 3.837, 18.501], [4.895, 6.191, 19.664], [1.911, 0.638, 15.243], [4.365, 4.749, 14.009], [-0.045, 5.857, 15.697], [5.339, 5.014, 15.774], [0.812, 2.303, 13.427], [1.542, 8.373, 16.567], [7.72, 7.252, 16.866], [2.88, 8.944, 18.617], [7.041, 10.165, 16.145], [2.577, 5.974, 15.362], [2.728, 1.214, 13.442], [-0.099, 1.691, 15.782], [4.798, 7.29, 17.228], [1.04, 7.399, 14.765], [7.984, 4.947, 15.925]]}, "run_times": ["melt and quench of 2 cells with the learned potential PET-MAD, 64 runs (162 atoms): 2,281 to 5,493 s each on 4 vCPUs (AMD EPYC, Intel Xeon).", "r²SCAN relaxation, 128 runs (162 atoms): 98 to 1,058 s each on 16 vCPUs (AMD EPYC, Intel Xeon).", "HSE06 single point, 4 runs (162 atoms): 398 to 1,083 s each on 16 vCPUs (AMD EPYC, Intel Xeon)."]}